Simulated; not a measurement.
{"formula": "KGd(CO3)2", "space_group": "C2/c", "property": "band gap and magnetic moments under pressure", "method": {"name": "r²SCAN, from cells of slightly less and more volume with the shape and atoms relaxed, at 0 K", "program": "dft", "known_error": "In our tests of r²SCAN on nine mostly stiff crystals without moments, the gap's dE/d ln V was on average 1.0 eV from the measured one and its dE/dP 7 meV per GPa, though a soft crystal's error per GPa can be many times that, and those tests say nothing of a magnet's slopes."}, "notes": ["The remaining notes are on the crystal's structure and ground state.", "The gap in r²SCAN is typically 20 to 30% too narrow, by our tests.", "r²SCAN can choose the wrong magnetic order, or give one to a crystal that really has none."], "caution": "The crystal's structure or ground state is in some doubt; see the notes after the results.", "structure": {"cell": {"a": 8.458, "b": 9.683, "c": 6.962, "beta": 110.51}, "sites": [["K", "4e", 0, 0.1261, 0.25], ["Gd", "4e", 0, 0.5967, 0.25], ["C", "8f", 0.233, 0.3777, 0.2598], ["O", "8f", 0.0879, 0.3834, 0.1094], ["O", "8f", 0.173, 0.2277, 0.7151], ["O", "8f", 0.229, 0.0192, 0.6171]], "relaxed_in": "r²SCAN", "starting_structure": "a calculated one from the Materials Project"}, "values": {"gap_slope_with_pressure_meV_per_GPa": 67.1, "gap_slope_with_log_volume_eV": -3.52, "least_direct_gap_slope_with_log_volume_eV": -3.64, "log_moment_slope_with_log_volume": 0.01, "hydrostatic_bulk_modulus_GPa": 52.4}, "ground_state": {"method": "r²SCAN", "program": "dft", "energy_above_hull_meV_per_atom": 0, "band_gap_eV": 4.39, "magnetic_order": "antiferromagnetic", "kind_of_order_is_decided_in_this_method": false}, "notes_on_the_results": {"notes": ["With 2% less and more volume (steps of 0.02 in ln V), and the shape and atoms relaxed, in the same magnetic order, the pressure changes by +1.10 and −1.00 GPa, which is a bulk modulus of 52.4 GPa. Each 1% of volume changes a by 0.17%, b by 0.24% and c by 0.56%, and the angles too.", "The r²SCAN gap changes by +68 meV when squeezed and by −73 meV when stretched, so dE/d ln V is −3.52 eV and dE/dP is 67.1 meV per GPa.", "The least direct gap changes by +71 meV when squeezed and by −75 meV when stretched, so its dE/d ln V is −3.64 eV and its dE/dP is 69.4 meV per GPa.", "The integral of the spin density's size, which is 0.71 μB per atom, changes by −0.01% when squeezed and by +0.01% when stretched, so d ln m/d ln V is 0.01.", "The remaining notes are on the crystal's structure and ground state.", "The magnetic order is undecided, since the lowest states are too close to rank with confidence."]}, "run_times": {"this_property": ["r²SCAN relaxation in a fixed cell, 9 runs (20 atoms, 160 k-points, spin-polarised): from 50 s (3 steps) to 1.9 min (5 steps) on 16 vCPUs (AMD EPYC), summing to 12 min.", "r²SCAN single point with band energies, 3 runs (20 atoms, 160 k-points, bands at 57 k-points, spin-polarised): 39 to 42 s each on 16 vCPUs (AMD EPYC), summing to 2.0 min.", "Together these used 3.7 vCPU-hours."]}}